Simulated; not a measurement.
{"formula": "BaAg5", "space_group": "P6/mmm", "property": "relaxed structure and formation energy", "method": {"name": "r²SCAN", "program": "dft", "known_error": "On alloys and other crystals with few anions or none in our tests, it missed measured formation enthalpies by 0.05 eV per atom and volumes by 1.5% on average."}, "notes": ["A learned potential took the relaxation's first steps, and DFT finished it. No distortion of lower symmetry was looked for, except any that an order of spins or orbitals brings, so the crystal may be unstable against one.", "The hull is built from a list of measured and predicted phases of these elements, in the same method. Most of those were relaxed by a learned potential and then loosely by DFT, which in a few left the potential's cell as it was.", "In our tests the cohesive energies of 22 transition metals missed by 0.4 eV per atom on average, and a compound carries its elements' errors in proportion.", "The states at the Fermi level are averaged over about 0.1 eV.", "A label such as Ag1 counts that element's sites, in the structure's order.", "The formation energy is relative to bcc Ba and fcc Ag."], "structure": {"cell": {"a": 5.869, "c": 4.569}, "sites": [["Ba", "1a", 0, 0, 0], ["Ag", "2c", "1/3", "2/3", 0], ["Ag", "3g", 0.5, 0, 0.5]], "relaxed_in": "r²SCAN", "before_relaxation": {"source": "a measured one from the Crystallography Open Database", "space_group": "P6/mmm", "cell": {"a": 5.803, "c": 4.612}, "sites": [["Ba", "1a", 0, 0, 0], ["Ag", "2c", "1/3", "2/3", 0], ["Ag", "3g", 0.5, 0, 0.5]]}}, "values": {"formation_energy_eV_per_atom": -0.164, "energy_above_hull_meV_per_atom": 0, "cohesive_energy_eV_per_atom": 2.89, "band_gap_eV": 0.0, "states_at_fermi_level_per_eV_per_atom": 0.55, "unenhanced_sommerfeld_coefficient_mJ_per_K2_per_mol_of_atoms": 1.31, "density_g_per_cm3": 8.25, "volume_Å3_per_atom": 22.71, "magnetic_order": "none", "dimensions_of_bonding": 3, "is_polar": false, "nearest_neighbours_Å": {"Ag–Ag": 2.84, "Ba–Ag": 3.39}, "neighbours": {"Ba": "18 Ag (6 at 3.39 and 12 at 3.72 Å)", "Ag1": "9 Ag (6 at 2.84 and 3 at 3.39 Å) and 3 Ba at 3.39 Å", "Ag2": "8 Ag (4 at 2.84 and 4 at 2.93 Å) and 4 Ba at 3.72 Å [icosahedron]"}, "lowest_mixture_of_other_formulas": [{"formula": "Ba2Ag17", "space_group": "R-3m", "share_of_atoms": 0.731, "formation_energy_eV_per_atom": -0.104, "structure_is_from": "Alexandria"}, {"formula": "BaAg2", "space_group": "P6/mmm", "share_of_atoms": 0.269, "formation_energy_eV_per_atom": -0.291, "structure_is_from": "the Materials Project"}], "energy_above_that_mixture_meV_per_atom": -10}, "measured": ["Measured at an unlisted temperature: a = 5.803 Å and c = 4.612 Å (Bruzzone et al., Journal of the Less Common Metals, 1987; COD 1509908). The relaxed volume is 1.3% larger.", "Measured: volume 22.42 Å³/atom (diffraction)."], "notes_on_the_results": {"notes": ["The BaAg₂ in the mixture lies 7 meV per atom below a measured form, which is in space group Imma (COD 2009180).", "Learned potentials relaxed some other structures of this formula and put them higher, and DFT didn't calculate them. The nearest is in space group R32, and is estimated to lie about 205 meV per atom higher.", "The relaxed crystal is itself among the listed phases, one from the Materials Project, and the Materials Project or the COD lists a sample in its space group.", "No lower state came from starting with parallel spins."]}, "run_times": {"relaxation_and_ground_state": ["r²SCAN single point, 5 runs (6 atoms): from 4 s (288 k-points, light settings) to 23 s (288 k-points, spin-polarised, light settings) on 4 vCPUs, summing to 76 s.", "r²SCAN relaxation (6 atoms, 392 k-points, 7 steps): 32 s on 4 vCPUs (AMD EPYC).", "r²SCAN single point with band energies (6 atoms, 441 k-points, bands at 152 k-points): 20 s on 4 vCPUs (Intel Xeon).", "Together these used 8.5 vCPU-minutes."]}}